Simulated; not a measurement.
{"material": "amorphous Si₇₅Ti₂₅ oxide", "family": "silicate glasses and oxynitrides", "design": {"base": "Si", "second": "Ti", "second_percent": 25, "third": null, "third_percent": 0, "fourth": null, "fourth_percent": 0, "nitrogen": 0}, "nominal_atomic_percent": {"O": 66.67, "Si": 25.0, "Ti": 8.33}, "method": "One cell of this glass, which learned potentials quenched from the melt and DFT then relaxed. One cell's values scatter about the glass's. Springs kept the hot anions from pairing. So fast a quench leaves more disorder than a real glass has, and the composition may really crystallise or unmix. VASP then calculated the cells in r²SCAN+rVV10 at one k-point, without spin. A cell counts as relaxed if no force is over 0.15 eV/Å. A learned potential proposes how the ions follow a strain or a field, and directions in which it slides are pinned. That can leave one cell's modulus a fifth too high. The moduli are Voigt's averages, an upper bound. Neighbours are counted within 1.32 times the cation's usual distance to its three nearest anions, and their means are over the cations. The mean bond length averages each kind of bond's median. The formation energy is from the elements' crystals and molecules, whose runs had their own cutoff and k-meshes, with no correction. The electrons' responses are plain r²SCAN's. The spectrum is of independent electrons on a finer mesh, with the empty bands raised by HSE06's shift. Tauc's line is fitted where α is 30,000 to 200,000 per cm, and no gap is given where it ends well below the cells' lowest transitions. The index is at 633 nm, from ε∞ in a finite field, with that spectrum's dispersion.", "check_against_measurements": {"summary": "Against measurements on dense films and bulk glasses of oxides and oxynitrides, this method's mean error, and its root-mean-square error in a change, were: density 1% low and 5% (45 cases); Young's modulus 18% low and 21% (29 cases); index 1% high and 3% (34 cases); dielectric constant κ 3% low and 37% (76 cases); Tauc gap 13% low and 23% (31 cases, and 1 with no value). Over amorphous materials of all sorts, they were 1% high and 2% for 50 bond lengths, and 1% high and 13% for 53 coordination numbers. No formation energy or thermal conductivity was compared.", "properties": {"density": {"bar": "met", "least_change_taken_as_resolved": "12%"}, "Young's modulus": {"bar": "missed, with an error in a change of 21% (23% among films), against a bar of 11% and 64% for predicting no change", "least_change_taken_as_resolved": "26%"}, "refractive index": {"bar": "missed, with an error in a change of 4.1% among films, against a bar of 3.5% and 19% for predicting no change", "least_change_taken_as_resolved": "7%"}, "dielectric constant κ": {"bar": "missed, with an error in a change of 37% (45% among films), against a bar of 15% and 90% for predicting no change", "least_change_taken_as_resolved": "45%"}, "Tauc gap": {"bar": "missed, with an error in a change of 23%, against a bar of 9% and 39% for predicting no change", "least_change_taken_as_resolved": "26%"}, "mean bond length": {"bar": "missed, with an error in a change of 2.7% among films, against a bar of 2% and 22% for predicting no change", "least_change_taken_as_resolved": "4%"}, "mean coordination number": {"bar": "missed, with an error in a change of 13% (15% among films), against a bar of 10% and 69% for predicting no change", "least_change_taken_as_resolved": "17%"}}}, "atoms_in_the_cell": {"O": 66, "Si": 25, "Ti": 8}, "density_g_per_cm3": 2.356, "youngs_modulus_gpa": 56.47, "mean_coordination": 4.091, "mean_bond_length_angstrom": 1.672, "formation_energy_ev_per_atom": -3.007, "static_dielectric_constant": 4.937, "refractive_index": 1.59, "tauc_gap_ev": 4.601, "bulk_modulus_gpa": 41.834, "shear_modulus_gpa": 22.144, "electronic_dielectric_constant": 2.472, "hse06_gap_between_levels_at_gamma_ev": 3.574, "failures": [], "structure_from_the_learned_potential": {"cubic_cell_side_angstrom": 11.459, "positions_angstrom": {"O": [[3.496, 10.293, 3.281], [9.197, 8.291, 10.24], [2.851, 4.509, 8.26], [9.763, 4.37, 9.283], [3.769, 10.565, 9.873], [1.731, 4.486, 10.596], [10.182, 2.239, 10.634], [0.62, 10.7, 6.586], [2.548, 6.389, 3.784], [6.108, 9.386, 7.617], [4.041, 8.271, 4.96], [6.284, 4.231, 4.64], [2.379, 0.512, 7.876], [1.544, 8.494, 5.024], [5.401, 1.276, 8.579], [7.149, 7.377, 8.905], [2.846, 4.007, 2.728], [10.591, 9.722, 4.246], [9.855, 11.141, 10.983], [5.03, 0.4, 1.849], [7.62, 5.161, 2.219], [7.821, 2.428, 9.461], [1.335, 2.277, 1.369], [8.642, 2.91, 2.801], [2.921, 1.426, 3.236], [3.255, 10.631, 5.876], [9.54, 0.522, 3.413], [9.62, 6.736, 8.199], [0.04, 11.443, 1.574], [5.879, 6.807, 6.665], [7.149, 1.088, 4.215], [10.666, 0.618, 8.59], [10.264, 4.64, 1.92], [7.978, 10.016, 4.107], [10.717, 4.715, 5.299], [1.69, 4.082, 5.961], [2.282, 7.66, 10.45], [1.006, 2.703, 8.615], [11.259, 6.379, 10.196], [10.653, 6.671, 3.608], [9.443, 7.043, 1.243], [0.436, 5.439, 7.859], [6.051, 1.208, 11.014], [8.7, 9.254, 7.853], [10.73, 7.442, 5.991], [5.573, 10.472, 4.834], [7.447, 11.281, 9.07], [4.873, 5.674, 2.753], [0.729, 2.929, 3.833], [11.374, 9.157, 0.275], [7.559, 11.216, 6.437], [5.848, 2.882, 1.772], [0.417, 6.597, 1.201], [2.536, 6.497, 6.45], [2.616, 11.453, 1.051], [9.414, 9.878, 1.868], [8.454, 3.826, 0.15], [7.478, 4.46, 7.277], [2.284, 9.237, 7.964], [7.583, 0.879, 1.625], [2.949, 6.062, 1.117], [0.821, 0.703, 10.684], [11.295, 2.224, 6.16], [3.18, 2.335, 9.947], [4.56, 7.757, 8.843], [8.524, 6.182, 5.222]], "Si": [[10.094, 6.216, 5.077], [2.206, 3.523, 9.403], [2.707, 7.346, 5.066], [6.106, 1.404, 1.179], [10.71, 0.801, 10.197], [10.634, 5.666, 8.854], [1.884, 5.178, 7.136], [8.743, 4.124, 1.72], [10.562, 6.214, 2.09], [3.539, 0.172, 2.379], [3.292, 5.558, 2.606], [9.384, 10.365, 3.406], [8.662, 7.898, 8.775], [7.042, 11.08, 4.912], [1.226, 0.769, 0.799], [5.908, 7.768, 7.925], [8.232, 1.389, 3.028], [7.443, 10.306, 7.763], [9.012, 3.264, 10.198], [2.178, 10.543, 7.037], [4.103, 9.875, 4.724], [1.959, 2.684, 2.817], [6.75, 1.218, 9.534], [10.512, 10.403, 0.813], [0.329, 3.517, 5.279]], "Ti": [[3.257, 8.795, 9.443], [10.445, 7.656, 11.34], [6.125, 4.38, 2.907], [11.44, 9.048, 5.628], [7.002, 5.38, 6.017], [0.499, 1.333, 7.563], [1.679, 6.175, 11.328], [3.79, 0.79, 9.211]]}}, "structure_relaxed_by_dft": {"cubic_cell_side_angstrom": 11.47, "positions_angstrom": {"O": [[3.495, 10.313, 3.302], [9.192, 8.3, 10.261], [2.852, 4.514, 8.272], [9.775, 4.375, 9.279], [3.767, 10.575, 9.876], [1.716, 4.486, 10.606], [10.196, 2.24, 10.625], [0.621, 10.688, 6.578], [2.558, 6.39, 3.783], [6.11, 9.397, 7.622], [4.052, 8.275, 4.965], [6.33, 4.218, 4.637], [2.365, 0.506, 7.888], [1.552, 8.498, 5.014], [5.398, 1.283, 8.587], [7.149, 7.397, 8.912], [2.845, 4.011, 2.72], [10.619, 9.718, 4.222], [9.863, 11.151, 10.989], [5.024, 0.416, 1.858], [7.643, 5.169, 2.221], [7.825, 2.433, 9.475], [1.328, 2.28, 1.36], [8.651, 2.911, 2.795], [2.906, 1.432, 3.238], [3.272, 10.618, 5.91], [9.554, 0.521, 3.409], [9.626, 6.751, 8.214], [0.033, 11.453, 1.571], [5.881, 6.816, 6.671], [7.166, 1.086, 4.218], [10.675, 0.605, 8.589], [10.283, 4.647, 1.925], [8.001, 10.026, 4.128], [10.71, 4.718, 5.319], [1.68, 4.093, 5.97], [2.261, 7.676, 10.463], [1.003, 2.701, 8.62], [11.258, 6.379, 10.219], [10.682, 6.666, 3.623], [9.471, 7.062, 1.268], [0.439, 5.458, 7.871], [6.052, 1.214, 11.028], [8.704, 9.268, 7.867], [10.755, 7.448, 6.005], [5.585, 10.484, 4.847], [7.441, 11.293, 9.085], [4.889, 5.669, 2.772], [0.722, 2.96, 3.827], [11.386, 9.164, 0.27], [7.571, 11.233, 6.452], [5.872, 2.892, 1.768], [0.431, 6.596, 1.206], [2.538, 6.507, 6.452], [2.61, 11.459, 1.059], [9.415, 9.887, 1.863], [8.485, 3.835, 0.145], [7.497, 4.482, 7.277], [2.271, 9.236, 7.989], [7.589, 0.875, 1.627], [2.965, 6.067, 1.113], [0.822, 0.698, 10.689], [11.313, 2.215, 6.151], [3.182, 2.336, 9.953], [4.549, 7.768, 8.852], [8.529, 6.211, 5.225]], "Si": [[10.102, 6.224, 5.09], [2.202, 3.522, 9.412], [2.717, 7.348, 5.065], [6.111, 1.404, 1.182], [10.721, 0.797, 10.198], [10.644, 5.678, 8.863], [1.885, 5.187, 7.146], [8.762, 4.128, 1.716], [10.591, 6.219, 2.1], [3.532, 0.176, 2.388], [3.307, 5.556, 2.605], [9.398, 10.371, 3.403], [8.665, 7.911, 8.789], [7.054, 11.091, 4.925], [1.221, 0.768, 0.796], [5.903, 7.78, 7.933], [8.244, 1.389, 3.027], [7.446, 10.319, 7.777], [9.026, 3.269, 10.198], [2.174, 10.541, 7.055], [4.115, 9.883, 4.737], [1.948, 2.692, 2.811], [6.747, 1.226, 9.544], [10.517, 10.412, 0.809], [0.322, 3.524, 5.284]], "Ti": [[3.252, 8.808, 9.468], [10.448, 7.668, 11.35], [6.151, 4.382, 2.908], [11.457, 9.05, 5.616], [7.008, 5.392, 6.013], [0.491, 1.336, 7.569], [1.689, 6.174, 11.342], [3.786, 0.79, 9.214]]}}, "run_times": ["melt and quench on the learned potential PET-MAD-S 1.6 (with VASP's single points, to correct its pressure), 6 runs (99 to 102 atoms): 5,282 to 10,999 s each on 4 vCPUs (AMD EPYC).", "r²SCAN+rVV10 relaxation in VASP, 6 runs (99 to 102 atoms): 369 to 978 s each on 16 vCPUs (AMD EPYC, Intel Xeon).", "r²SCAN response to a field in VASP, 4 runs (99 to 102 atoms): 988 to 2,212 s each on 16 vCPUs (AMD EPYC, Intel Xeon).", "r²SCAN response to a field in VASP (again, by damped steps, as the Born charges had missed their sum rule), 4 runs (99 to 102 atoms): 2,126 to 3,408 s each on 16 vCPUs (AMD EPYC, Intel Xeon).", "r²SCAN+rVV10 force constants in VASP, 4 runs (99 to 102 atoms): 567 to 910 s each on 16 vCPUs (AMD EPYC, Intel Xeon).", "r²SCAN+rVV10 elastic constants in VASP, 6 runs (99 to 102 atoms): 1,046 to 1,763 s each on 16 vCPUs (AMD EPYC).", "HSE06 levels in VASP, 4 runs (99 to 102 atoms): 152 to 212 s each on 16 vCPUs (AMD EPYC, Intel Xeon).", "r²SCAN optical spectrum in VASP, 4 runs (99 to 102 atoms): 659 to 1,747 s each on 16 vCPUs (AMD EPYC)."]}